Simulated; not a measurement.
{"material": "amorphous SiO₂/largely crystalline HfO₂ with an oxide layer of 50% Ba and 50% V", "family": "dipole layers between amorphous silica and largely crystalline hafnia", "design": {"dopant": "Ba", "codopant": "V", "share": 50}, "added_cations_1e14_per_cm2": {"Ba": 3.63, "V": 3.63}, "method": "Learned potentials made this structure. NEP89 quenched the two films, and PET-MAD relaxed them, and then, with every mass set to 25 u, melted the middle of the stack at 5000 K, held it at 3200 K for 4.5 ps, cooled it to 1400 K in 9 ps and then to 100 K, and relaxed it. r²SCAN at 500 eV (PAW, Γ point, dipole correction) then relaxed it for up to 12 steps, towards 0.12 eV/Å. Atoms tagged 0 stayed where the potentials put them, and those tagged 2 moved as one body. The undoped stacks' and crystalline oxides' values were calculated beforehand in the DFT code, with the same PAW files. A threshold shift is the vacuum step of a blank, which is the same stack with a layer of HfO₂, less this stack's.", "check_against_measurements": "This method missed its check: for six elements, differences between mean shifts were 0.32 V off, where 0.25 was allowed and predicting no change gives 0.44. That supports a large change's direction, and not its size. The other quantities are unchecked. No measured shift was compared for Ba. No measured shift was compared for V.", "limits": "There is no silicon channel, gate metal or fixed charge, and the layer was put at the interface by hand. The potentials have no explicit long-range electrostatics. PET-MAD's energies favour large dipoles more than r²SCAN's do, so it probably exaggerates differences between layers. The slab's free faces can set its gap. The melt's height is fixed by an assumed volume for each oxide, which the added thickness mostly repeats.", "note": "This is one small glass. Its step scatters from glass to glass by 0.6 to 1.2 V, depending on the layer, so only the mean of many is a prediction. A state's shares are as the DFT code divides it among the atoms, and another division would give other shares.", "zero_of_the_shifts": "The blank only adds HfO₂ to HfO₂, which should shift nothing, yet its vacuum step lies 0.26 ± 0.05 V from that of the stack with no layer, for an unknown cause. So the zero of these shifts is unsure by about that much, and those from the blank were mostly more negative than the measured ones.", "threshold_shift_of_all_cells_V": {"mean": -0.621, "standard_error": 0.083, "cells": 127, "mean_from_the_stack_with_no_layer": -0.362}, "r2SCAN": {"vacuum_step_hafnia_less_silica_eV": -1.016, "slab_gap_eV": 1.866, "highest_filled_state_shares": {"O": 0.94, "Si": 0.0, "Hf": 0.06, "Ba": 0.0, "V": 0.0}, "lowest_empty_state_shares": {"O": 0.25, "Si": 0.0, "Hf": 0.04, "Ba": 0.0, "V": 0.71}, "threshold_shift_V": -0.554, "largest_force_left_eV_per_angstrom": 0.091, "dopants": {"Ba": {"effective_coordination_number": 5.58, "oxygen_bond_angstrom": 2.74, "share_of_its_oxygens_on_Si": 0.42, "share_of_its_oxygens_on_Hf": 0.37}, "V": {"effective_coordination_number": 3.71, "oxygen_bond_angstrom": 1.706, "share_of_its_oxygens_on_Si": 0.19, "share_of_its_oxygens_on_Hf": 0.5}}, "Si_O_Si_bridges": 44, "oxygens_on_one_Si": 8, "O_O_bonds": 0}, "structure_from_the_learned_potentials": {"cell_angstrom": [10.5, 10.5, 30.0], "elements": "O Si Si O O Si Si O O Si O O O O O O Si Si O O O O O Si O O O O O Si O O Si Si Si O O O O O Si O Si O O Si O Si O O O O O O Si Si Si O Si O Si O O O O O Si Si Si O O O O O O O Hf O O Hf Hf O Hf O Hf O O Hf O O O Hf O O Hf O Hf O O Hf O O O O Hf O O O Hf Hf O O O Hf O Hf O Hf O O O Hf O Hf O Hf O O O Hf O O Hf O O Hf O Hf O O O Hf O O Ba O V O O V O O O O O V O O O O Ba O Ba O Ba V", "tags": "0111011010010010000011001111000001011000110100110100011000110100110110001221211212112121121222211112112222122112222121112112211212111221221121221111111111111111111111", "positions_angstrom": [[3.617, 1.126, 7.438], [0.206, 5.776, 12.707], [6.987, 1.066, 11.43], [8.13, 1.131, 10.332], [2.63, 7.328, 5.611], [8.377, 7.462, 14.097], [4.06, 0.287, 10.698], [6.095, 4.151, 5.848], [0.003, 8.856, 16.499], [1.507, 3.139, 6.234], [9.418, 0.23, 6.065], [1.818, 8.084, 10.041], [2.141, 4.634, 5.995], [0.182, 6.115, 6.057], [6.046, 3.239, 10.27], [10.441, 2.784, 5.902], [6.279, 2.517, 6.039], [1.749, 6.162, 6.387], [7.219, 9.412, 6.917], [8.988, 1.961, 7.988], [2.062, 0.944, 14.103], [9.548, 6.453, 13.632], [2.459, 2.173, 5.337], [8.832, 9.543, 7.018], [6.503, 5.04, 12.216], [3.992, 9.254, 10.169], [7.754, 6.614, 10.492], [1.302, 9.524, 12.27], [9.32, 8.074, 6.622], [2.61, 7.685, 8.707], [4.846, 8.746, 6.378], [6.202, 2.205, 7.637], [6.778, 5.261, 6.839], [6.752, 6.554, 11.732], [9.443, 6.507, 6.993], [0.206, 1.239, 9.98], [6.696, 2.378, 12.421], [1.699, 2.822, 7.829], [9.465, 6.393, 8.625], [7.808, 2.2, 5.587], [0.975, 8.203, 11.391], [5.307, 7.186, 11.292], [3.26, 8.761, 6.155], [1.344, 6.942, 12.38], [5.09, 1.649, 5.322], [9.194, 1.832, 6.363], [3.153, 1.423, 9.913], [2.439, 10.14, 13.302], [9.324, 9.931, 8.516], [10.045, 5.446, 11.196], [3.969, 6.852, 9.021], [2.619, 8.9, 7.632], [6.53, 4.688, 8.339], [7.286, 10.47, 12.602], [5.79, 3.627, 11.816], [3.077, 2.262, 8.465], [6.088, 8.315, 7.284], [6.265, 6.781, 6.794], [9.347, 6.601, 10.229], [8.891, 8.998, 14.261], [3.602, 1.123, 5.807], [4.314, 3.648, 12.398], [8.343, 5.433, 6.494], [1.749, 6.509, 7.995], [5.615, 0.66, 10.671], [3.603, 0.224, 12.252], [5.746, 3.326, 8.716], [9.366, 0.939, 9.234], [4.854, 7.898, 9.923], [5.972, 8.356, 8.917], [3.092, 10.142, 5.304], [4.138, 3.494, 8.565], [6.187, 2.209, 17.096], [0.279, 7.857, 22.672], [0.328, 9.608, 24.627], [3.769, 5.571, 17.839], [1.694, 9.607, 23.152], [9.455, 4.526, 18.705], [9.437, 9.533, 20.138], [6.942, 2.6, 23.171], [2.688, 6.206, 19.336], [5.531, 0.855, 22.682], [2.379, 9.654, 19.193], [4.218, 5.864, 20.612], [9.534, 4.351, 24.263], [9.403, 6.212, 20.626], [8.386, 9.604, 24.692], [5.583, 4.334, 20.591], [4.792, 4.245, 15.491], [8.054, 4.35, 22.884], [3.06, 2.783, 17.378], [6.942, 6.101, 23.17], [3.129, 9.605, 24.686], [8.388, 6.104, 24.692], [1.693, 2.606, 23.149], [9.073, 1.556, 17.507], [5.425, 7.68, 20.529], [6.424, 4.588, 18.75], [7.682, 6.982, 15.455], [6.946, 9.602, 23.166], [7.585, 0.96, 15.255], [1.431, 6.14, 21.011], [5.572, 2.6, 24.643], [5.527, 4.35, 22.684], [1.692, 6.107, 23.152], [2.808, 7.857, 22.868], [6.784, 6.061, 21.001], [8.057, 7.852, 22.879], [9.532, 7.853, 24.262], [2.547, 2.375, 19.319], [1.623, 4.351, 19.033], [5.528, 7.846, 22.683], [8.387, 2.6, 24.696], [9.535, 0.853, 24.261], [5.573, 6.098, 24.643], [6.849, 7.957, 16.96], [0.277, 4.355, 22.671], [10.482, 7.951, 20.677], [9.595, 2.544, 20.499], [1.1, 0.86, 18.941], [0.33, 2.606, 24.628], [0.129, 4.301, 20.481], [3.706, 8.117, 19.574], [4.276, 4.354, 24.264], [5.572, 9.602, 24.633], [8.051, 5.811, 19.177], [6.616, 2.618, 21.108], [2.811, 0.854, 22.866], [3.766, 0.533, 19.683], [4.276, 7.853, 24.264], [4.466, 2.947, 19.68], [1.072, 7.716, 18.852], [5.678, 0.951, 20.454], [2.807, 4.359, 22.868], [0.328, 6.104, 24.629], [9.521, 0.932, 19.488], [0.282, 0.86, 22.67], [4.277, 0.853, 24.263], [1.567, 9.3, 20.973], [8.778, 7.197, 17.841], [8.059, 0.852, 22.876], [4.733, 3.923, 17.374], [3.13, 2.605, 24.679], [3.13, 6.107, 24.684], [1.023, 2.307, 11.992], [0.695, 6.264, 16.429], [7.414, 1.081, 17.286], [2.69, 9.169, 17.193], [4.662, 10.437, 16.005], [8.397, 0.184, 13.972], [3.077, 8.926, 14.234], [6.195, 9.561, 20.923], [6.442, 7.366, 18.811], [9.938, 7.994, 10.883], [9.62, 1.144, 13.535], [0.003, 7.493, 17.312], [7.285, 0.925, 19.142], [0.946, 4.573, 13.42], [7.196, 9.829, 17.133], [1.673, 2.851, 21.04], [4.779, 1.911, 14.447], [7.21, 7.45, 12.969], [0.473, 3.684, 16.57], [4.972, 7.814, 16.134], [3.653, 5.8, 13.874], [3.798, 9.086, 15.911]]}, "structure_after_r2SCAN": {"cell_angstrom": [10.5, 10.5, 30.0], "elements": "O Si Si O O Si Si O O Si O O O O O O Si Si O O O O O Si O O O O O Si O O Si Si Si O O O O O Si O Si O O Si O Si O O O O O O Si Si Si O Si O Si O O O O O Si Si Si O O O O O O O Hf O O Hf Hf O Hf O Hf O O Hf O O O Hf O O Hf O Hf O O Hf O O O O Hf O O O Hf Hf O O O Hf O Hf O Hf O O O Hf O Hf O Hf O O O Hf O O Hf O O Hf O Hf O O O Hf O O Ba O V O O V O O O O O V O O O O Ba O Ba O Ba V", "tags": "0111011010010010000011001111000001011000110100110100011000110100110110001221211212112121121222211112112222122112222121112112211212111221221121221111111111111111111111", "positions_angstrom": [[3.617, 1.126, 7.438], [0.306, 5.548, 12.547], [7.035, 0.977, 11.444], [8.013, 1.044, 10.212], [2.63, 7.328, 5.611], [8.502, 7.162, 13.992], [3.988, 0.24, 10.752], [6.095, 4.151, 5.848], [-0.063, 7.427, 16.172], [1.507, 3.139, 6.234], [9.418, 0.23, 6.065], [1.77, 8.109, 10.015], [2.141, 4.634, 5.995], [0.182, 6.115, 6.057], [6.005, 3.172, 10.278], [10.441, 2.784, 5.902], [6.279, 2.517, 6.039], [1.749, 6.162, 6.387], [7.219, 9.412, 6.917], [8.988, 1.961, 7.988], [1.923, 0.626, 14.272], [9.62, 6.11, 13.505], [2.459, 2.173, 5.337], [8.832, 9.543, 7.018], [6.269, 4.945, 12.282], [3.996, 9.228, 10.175], [7.733, 6.268, 10.496], [1.117, 9.351, 12.317], [9.32, 8.074, 6.622], [2.61, 7.685, 8.707], [4.846, 8.746, 6.378], [6.202, 2.205, 7.637], [6.778, 5.261, 6.839], [6.712, 6.395, 11.722], [9.443, 6.507, 6.993], [0.134, 1.222, 10.017], [6.864, 2.317, 12.4], [1.699, 2.822, 7.829], [9.465, 6.393, 8.625], [7.808, 2.2, 5.587], [0.911, 8.054, 11.362], [5.355, 7.17, 11.269], [3.26, 8.761, 6.155], [1.376, 6.768, 12.258], [5.09, 1.649, 5.322], [9.194, 1.832, 6.363], [3.162, 1.397, 9.91], [2.279, 9.9, 13.344], [9.324, 9.931, 8.516], [10.121, 5.24, 11.054], [3.969, 6.852, 9.021], [2.619, 8.9, 7.632], [6.53, 4.688, 8.339], [7.46, 10.356, 12.55], [5.772, 3.446, 11.859], [3.077, 2.262, 8.465], [6.088, 8.315, 7.284], [6.265, 6.781, 6.794], [9.318, 6.414, 10.221], [9.109, 8.672, 14.152], [3.602, 1.123, 5.807], [4.342, 3.195, 12.487], [8.343, 5.433, 6.494], [1.749, 6.509, 7.995], [5.536, 0.596, 10.961], [3.34, 0.12, 12.239], [5.746, 3.326, 8.716], [9.327, 0.922, 9.219], [4.868, 7.879, 9.928], [5.972, 8.356, 8.917], [3.092, 10.142, 5.304], [4.138, 3.494, 8.565], [6.084, 1.281, 17.14], [-0.001, 6.771, 22.588], [0.048, 8.522, 24.543], [3.52, 4.555, 17.68], [1.414, 8.52, 23.068], [9.164, 3.427, 18.692], [9.195, 8.408, 20.048], [6.663, 1.514, 23.086], [2.429, 5.101, 19.215], [5.251, -0.232, 22.598], [2.171, 8.572, 19.112], [3.968, 4.777, 20.474], [9.254, 3.265, 24.178], [9.133, 5.162, 20.543], [8.107, 8.518, 24.608], [5.345, 3.264, 20.528], [4.755, 3.265, 15.506], [7.774, 3.264, 22.8], [2.855, 1.737, 17.329], [6.663, 5.015, 23.086], [2.849, 8.518, 24.602], [8.108, 5.018, 24.608], [1.414, 1.52, 23.065], [8.951, 0.472, 17.572], [5.185, 6.601, 20.411], [6.146, 3.572, 18.678], [7.716, 6.587, 15.259], [6.666, 8.516, 23.082], [7.548, 0.25, 15.27], [1.175, 5.071, 20.913], [5.293, 1.514, 24.559], [5.247, 3.263, 22.6], [1.412, 5.02, 23.068], [2.529, 6.771, 22.784], [6.525, 4.991, 20.911], [7.777, 6.766, 22.795], [9.253, 6.767, 24.178], [2.324, 1.312, 19.26], [1.396, 3.258, 18.974], [5.248, 6.759, 22.599], [8.107, 1.514, 24.612], [9.255, -0.233, 24.177], [5.293, 5.012, 24.559], [6.676, 7.051, 16.85], [-0.003, 3.269, 22.586], [10.268, 6.842, 20.577], [9.362, 1.47, 20.494], [0.89, -0.208, 18.878], [0.05, 1.52, 24.544], [-0.13, 3.229, 20.391], [3.47, 7.042, 19.451], [3.996, 3.268, 24.18], [5.292, 8.516, 24.549], [7.806, 4.758, 19.081], [6.357, 1.538, 21.032], [2.531, -0.232, 22.782], [3.529, -0.55, 19.633], [3.996, 6.767, 24.18], [4.235, 1.873, 19.614], [0.848, 6.604, 18.697], [5.404, -0.134, 20.429], [2.527, 3.272, 22.784], [0.049, 5.018, 24.544], [9.384, -0.158, 19.523], [0.002, -0.226, 22.586], [3.997, -0.233, 24.179], [1.329, 8.218, 20.874], [8.538, 6.052, 17.658], [7.78, -0.234, 22.792], [4.524, 2.883, 17.364], [2.85, 1.519, 24.595], [2.85, 5.021, 24.599], [1.121, 2.072, 12.007], [0.473, 4.851, 16.445], [7.251, 0.115, 17.405], [2.501, 8.336, 17.053], [4.481, 9.819, 16.114], [8.52, -0.168, 13.979], [3.007, 8.65, 14.134], [5.936, 8.481, 20.844], [6.237, 6.391, 18.705], [9.866, 7.807, 10.903], [9.692, 0.973, 13.88], [-0.194, 6.186, 17.158], [7.094, -0.146, 19.161], [1.106, 4.341, 13.188], [6.963, 8.919, 17.02], [1.432, 1.761, 20.966], [5.064, 1.142, 14.286], [7.342, 7.306, 12.864], [0.425, 2.148, 16.273], [4.825, 7.134, 15.929], [3.517, 5.036, 14.219], [3.663, 8.473, 15.825]]}, "run_times": ["melt and quench of 2 cells with the learned potential PET-MAD, 64 runs (166 atoms): 2,913 to 5,235 s each on 4 vCPUs (AMD EPYC, Intel Xeon).", "r²SCAN relaxation, 128 runs (166 atoms): 122 to 1,188 s each on 16 vCPUs (AMD EPYC, Intel Xeon).", "HSE06 single point, 4 runs (166 atoms): 581 to 1,053 s each on 16 vCPUs (AMD EPYC)."]}